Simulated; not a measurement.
{"formula": "Mg3Ni20P6", "space_group": "Fm-3m", "property": "Bader charges", "method": {"name": "r²SCAN, with Bader's analysis of the density", "program": "our DFT code", "known_error": "In our tests on over 100 crystals, our DFT code's and VASP's mean charges of an element differed by 0.01 e in the median, and by about 0.3 e at most, in perchlorates, where our DFT code's match a calculation with all the electrons."}, "notes": ["Sites are numbered by element in the order of the structure's list, and are given only where an element's atoms differ by 0.05 e or more.", "A Bader charge is not an oxidation state: in a salt it's usually smaller, and in an alloy it also counts how the atoms share the space.", "Our own script averages the atoms' charges, and gives any maximum of the density on a bond between two like atoms of a non-metal or metalloid to those atoms.", "Electrons between the atoms, as in an electride, count as an atom's unless the density has a maximum there."], "caution": "The crystal's structure or ground state is in some doubt; see the notes after the results.", "values": {"mean_charges_e": {"Mg": 1.63, "Ni": -0.11, "P": -0.46}, "charges_of_unlike_sites_e": {"Ni1": -0.03, "Ni2": -0.15}, "mean_basin_volumes_Å3": {"Mg": 5.4, "Ni": 12.2, "P": 12.2}}, "structure": {"cell": {"a": 10.997}, "sites": [["Mg", "4a", 0, 0, 0], ["Mg", "8c", 0.25, 0.25, 0.25], ["Ni", "32f", 0.3843, 0.3843, 0.3843], ["Ni", "48h", 0, 0.175, 0.175], ["P", "24e", 0.2639, 0, 0]], "relaxed_in": "r²SCAN", "starting_structure": "a calculated one from the Materials Project"}, "ground_state": {"method": "r²SCAN", "program": "our DFT code", "energy_above_hull_meV_per_atom": 0, "magnetic_order": "none"}, "notes_on_the_results": {"notes": ["The remaining notes are on the crystal's structure and ground state.", "The ground state's bands, in r²SCAN, touch or overlap only slightly, and that functional can close a real gap."]}, "run_times": {"this_property": ["Our DFT code, r²SCAN single point with Bader charges (29 atoms, 7×7×7 k-mesh): 35 s on 16 vCPUs (AMD EPYC)."]}}